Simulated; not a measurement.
{"formula": "BaMnSbF", "space_group": "P4/nmm", "property": "electric field gradients and quadrupole couplings", "method": {"name": "r²SCAN+rVV10", "program": "dft", "known_error": "In our tests on 74 crystals, none a known magnet or with a U, 83 quadrupole couplings lay typically 10% from the measured ones, but small ones can be far off, and in four salts with nearly degenerate d orbitals Fe's Mössbauer splittings were mostly 1.6 to 3 times too large."}, "notes": ["The gradients are for atoms at rest. Vzz is the tensor's principal value of largest size. A coupling is the size of eQVzz/h, for the isotope's tabulated quadrupole moment Q (Stone, IAEA, INDC(NDS)-0833, 2021).", "Spin–orbit coupling is left out, which can move the gradients at and beside Sb. In our tests it moved some heavy elements' by next to nothing, and Bi's in Bi₂Se₃ by over half.", "The gradients are those of the magnetic state, whose order, uneven filling of the orbitals or slight distortion can give a site a gradient or an asymmetry that the structure's symmetry forbids. Where it makes a site's atoms differ, the largest is given. An NQR line leaves out the hyperfine field of that order, which would split it.", "The remaining notes are on the crystal's structure and ground state.", "Without a U, the gap in r²SCAN+rVV10 of a compound with moments on an open d shell can be several times too narrow.", "With spin–orbit coupling a gap in r²SCAN+rVV10 is usually too narrow, so it needn't be nearer the real one than the gap without.", "r²SCAN+rVV10 can choose the wrong magnetic order, or give one to a crystal that really has none."], "structure": {"origin_choice": 2, "cell": {"a": 4.46, "c": 9.724}, "sites": [["Ba", "2c", 0.25, 0.25, 0.3535], ["Mn", "2a", 0.75, 0.25, 0], ["Sb", "2c", 0.25, 0.25, 0.8338], ["F", "2b", 0.75, 0.25, 0.5]], "relaxed_in": "r²SCAN+rVV10", "starting_structure": "a calculated one from the Materials Project"}, "values": {"sites": {"Ba": {"Vzz_1e21_V_per_m2": 3.67, "asymmetry": 0.0, "isotope": "137Ba", "quadrupole_coupling_size_MHz": 20.9, "highest_NQR_line_MHz": 10.5}, "Mn": {"Vzz_1e21_V_per_m2": 1.12, "asymmetry": 0.0, "isotope": "55Mn", "quadrupole_coupling_size_MHz": 8.92, "highest_NQR_line_MHz": 2.67}, "Sb": {"Vzz_1e21_V_per_m2": -3.46, "asymmetry": 0.0, "Vzz_axis": "along c", "isotope": "121Sb", "quadrupole_coupling_size_MHz": 45.4, "highest_NQR_line_MHz": 13.6}, "F": {"Vzz_1e21_V_per_m2": 0.031, "asymmetry": 0.0}}}, "ground_state": {"method": "r²SCAN+rVV10", "program": "dft", "energy_above_hull_meV_per_atom": 0, "magnetic_order": "antiferromagnetic"}, "notes_on_the_results": {"notes": ["By Löwdin's projections, Sb's p orbital along the axis of Vzz holds 1.45 electrons, and the two across it 1.41 each on average. These counts move charge from anions to cations, so they compare only between sites with like neighbours, and to about 0.03 electron. So small an imbalance says little about the gradient."]}, "run_times": {"this_property": ["r²SCAN+rVV10 single point with electric field gradients (8 atoms, 196 k-points, spin-polarised): 23 s on 4 vCPUs (AMD EPYC).", "r²SCAN+rVV10 single point (8 atoms, 196 k-points, spin-polarised): 29 s on 4 vCPUs (AMD EPYC).", "Together these used 3.5 vCPU-minutes."]}}